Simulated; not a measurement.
{"series": "In through monolayer 1H-MoS₂ with one S vacancy in the upper face, under biaxial tension", "what_changes": "the strain", "about": "These values are gathered from the members' own records, and the series may have further members that aren't given here. A pair of members is compared in the methods that have both. The methods disagree on it if two put it in opposite orders, each by more than any stated margin, and it's otherwise too close to tell if one is within that margin. Signs are counted likewise. A percentage is null where the mean size is within the margin. Agreement between methods doesn't show that they're right.", "quantities": [{"quantity": "the barrier for one neutral atom to pass through, from where it lands on the upper face (0 where it falls into the opening; a low one can hide a deep trap, as it leaves out the energy to get away), in eV", "methods_and_checks": ["Plane-wave PAW DFT in our DFT code, on a neutral, free-standing sheet. r²SCAN+rVV10 (in TaS₂ and NbS₂, rev-vdW-DF2) relaxed the minima and paths, which the learned potential PET-MAD-S 1.6 proposed, and the other functionals are single points at its structures. The barriers are unchecked, as we found no measured one for a metal's passage through a known opening. Against related measurements, mostly on supported sheets or bulk crystals, r²SCAN+rVV10 missed two of our marks. Taking a top under the free atom's energy plus 0.3 eV as passable, it gave 4 of 5 reported outcomes (3 of them inferred with DFT's help), but not the only one that was blocked, Au at bilayer silica. For K on graphene it gave a binding 46% (0.46 eV) stronger, and a height just over 7% lower, than those on graphite, against marks of 25% and 7%. It met our marks on 6 bond lengths in graphene's holes (1.2% off on average; 4 are EXAFS fits of N-doped carbon powders) and on adatoms' sites and magnetism (5 of 6 right, but not Co's site). The search can miss a lower path or minimum. A second one, with other random starts and twice the effort, moved 5 of 58 random cases' barriers by over 0.1 eV: one down by 0.4 eV (53%), and four up by 8 to 14%. Another learned potential led DFT to a barrier over 0.1 eV lower in 2 of 27 (by 4 to 5%), and to such a deeper minimum in 1 of 28 (by 7% of its binding). Cells about twice as large moved 10 barriers by 0.05 eV on average (1.5% of their mean, but 45% of the smallest), and their binding energies by up to 7%, though the cases that depend most on the k-mesh weren't among them. In 4 cases VASP, on the same structures, differed by up to 0.02 eV in the barrier (at most 8%) and up to 0.13 eV in the binding energy (29% of that one)."], "members": [{"member": "0%", "r²SCAN+rVV10": 6.69, "HSE06+rVV10": 6.42, "rev-vdW-DF2": 6.75, "RPBE": 6.88}, {"member": "2%", "note": "The top is a crossing of two electronic states, and not a smooth saddle. Other functionals would put that crossing elsewhere, so their single points there are probably too low.", "r²SCAN+rVV10": 5.62, "HSE06+rVV10": 5.32, "rev-vdW-DF2": 5.64, "RPBE": 5.7}, {"member": "4%", "note": "In r²SCAN+rVV10 the cell's moment is 3 μB at the upper landing and 1 at the top, so the barrier assumes that the spin changes freely on the way.", "r²SCAN+rVV10": 4.56, "HSE06+rVV10": 4.12, "rev-vdW-DF2": 4.45, "RPBE": 4.55}, {"member": "6%", "note": "In r²SCAN+rVV10 the cell's moment is 3 μB at the upper landing and 1 at the top, so the barrier assumes that the spin changes freely on the way.", "r²SCAN+rVV10": 3.31, "HSE06+rVV10": 2.55, "rev-vdW-DF2": 3.37, "RPBE": 3.56}], "agreement": {"margin": 0.1, "all methods": {"on_each_member's_sign": {"agree": 4, "disagree": 0}, "on_each_pair's_order": {"agree": 6, "disagree": 0}}, "HSE06+rVV10 against r²SCAN+rVV10": {"on_each_member's_sign": {"agree": 4, "disagree": 0}, "on_each_pair's_order": {"agree": 6, "disagree": 0}, "mean_difference": -0.443, "mean_absolute_difference_as_percent_of_the_mean_size": 8.8, "mean_absolute_difference_in_changes_between_members_as_percent_of_their_mean_size": 14.4}, "rev-vdW-DF2 against r²SCAN+rVV10": {"on_each_member's_sign": {"agree": 4, "disagree": 0}, "on_each_pair's_order": {"agree": 6, "disagree": 0}, "mean_difference": 0.0075, "mean_absolute_difference_as_percent_of_the_mean_size": 1.2, "mean_absolute_difference_in_changes_between_members_as_percent_of_their_mean_size": 4.9}, "RPBE against r²SCAN+rVV10": {"on_each_member's_sign": {"agree": 4, "disagree": 0}, "on_each_pair's_order": {"agree": 6, "disagree": 0}, "mean_difference": 0.127, "mean_absolute_difference_as_percent_of_the_mean_size": 2.6, "mean_absolute_difference_in_changes_between_members_as_percent_of_their_mean_size": 7.9}}}, {"quantity": "the atom's binding energy in the deepest minimum that was found at the opening with the sheet's atoms in their places, from the free atom (positive where it binds), in eV", "methods_and_checks": ["Plane-wave PAW DFT in our DFT code, on a neutral, free-standing sheet. r²SCAN+rVV10 (in TaS₂ and NbS₂, rev-vdW-DF2) relaxed the minima and paths, which the learned potential PET-MAD-S 1.6 proposed, and the other functionals are single points at its structures. The barriers are unchecked, as we found no measured one for a metal's passage through a known opening. Against related measurements, mostly on supported sheets or bulk crystals, r²SCAN+rVV10 missed two of our marks. Taking a top under the free atom's energy plus 0.3 eV as passable, it gave 4 of 5 reported outcomes (3 of them inferred with DFT's help), but not the only one that was blocked, Au at bilayer silica. For K on graphene it gave a binding 46% (0.46 eV) stronger, and a height just over 7% lower, than those on graphite, against marks of 25% and 7%. It met our marks on 6 bond lengths in graphene's holes (1.2% off on average; 4 are EXAFS fits of N-doped carbon powders) and on adatoms' sites and magnetism (5 of 6 right, but not Co's site). The search can miss a lower path or minimum. A second one, with other random starts and twice the effort, moved 5 of 58 random cases' barriers by over 0.1 eV: one down by 0.4 eV (53%), and four up by 8 to 14%. Another learned potential led DFT to a barrier over 0.1 eV lower in 2 of 27 (by 4 to 5%), and to such a deeper minimum in 1 of 28 (by 7% of its binding). Cells about twice as large moved 10 barriers by 0.05 eV on average (1.5% of their mean, but 45% of the smallest), and their binding energies by up to 7%, though the cases that depend most on the k-mesh weren't among them. In 4 cases VASP, on the same structures, differed by up to 0.02 eV in the barrier (at most 8%) and up to 0.13 eV in the binding energy (29% of that one)."], "members": [{"member": "0%", "r²SCAN+rVV10": 2.63, "HSE06+rVV10": 2.86, "rev-vdW-DF2": 2.45, "RPBE": 1.79}, {"member": "2%", "note": "The top is a crossing of two electronic states, and not a smooth saddle. Other functionals would put that crossing elsewhere, so their single points there are probably too low.", "r²SCAN+rVV10": 2.75, "HSE06+rVV10": 3.01, "rev-vdW-DF2": 2.55, "RPBE": 1.9}, {"member": "4%", "r²SCAN+rVV10": 2.95, "HSE06+rVV10": 3.36, "rev-vdW-DF2": 2.44, "RPBE": 1.78}, {"member": "6%", "r²SCAN+rVV10": 3.05, "HSE06+rVV10": 3.09, "rev-vdW-DF2": 2.93, "RPBE": 2.31}], "agreement": {"margin": 0.1, "all methods": {"on_each_member's_sign": {"agree": 4, "disagree": 0}, "on_each_pair's_order": {"agree": 1, "disagree": 2, "too_close_to_tell": 3}}, "HSE06+rVV10 against r²SCAN+rVV10": {"on_each_member's_sign": {"agree": 4, "disagree": 0}, "on_each_pair's_order": {"agree": 4, "disagree": 0, "too_close_to_tell": 2}, "mean_difference": 0.235, "mean_absolute_difference_as_percent_of_the_mean_size": 8.3, "mean_absolute_difference_in_changes_between_members_as_percent_of_their_mean_size": 78.1}, "rev-vdW-DF2 against r²SCAN+rVV10": {"on_each_member's_sign": {"agree": 4, "disagree": 0}, "on_each_pair's_order": {"agree": 2, "disagree": 1, "too_close_to_tell": 3}, "mean_difference": -0.252, "mean_absolute_difference_as_percent_of_the_mean_size": 8.9, "mean_absolute_difference_in_changes_between_members_as_percent_of_their_mean_size": 81.5}, "RPBE against r²SCAN+rVV10": {"on_each_member's_sign": {"agree": 4, "disagree": 0}, "on_each_pair's_order": {"agree": 3, "disagree": 1, "too_close_to_tell": 2}, "mean_difference": -0.9, "mean_absolute_difference_as_percent_of_the_mean_size": 31.6, "mean_absolute_difference_in_changes_between_members_as_percent_of_their_mean_size": 89.0}}}]}